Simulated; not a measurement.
{"formula": "MgZn3Se4", "space_group": "P-43m", "property": "a dopant's or impurity's charge states, levels and formation energy", "of": {"defect": "Cr on Zn's site"}, "series": ["Guests on Zn's site in MgZn3Se4 (P-43m)", "Cr on Zn's site in different crystals"], "results": {"r²SCAN": {"method": {"name": "r²SCAN supercell at one k-point, searched from several starting structures in PBEsol, corrected for its size, and set against HSE06's band edges, with the energies of the states that are stable or nearly so from a larger supercell of 96 atoms", "program": "VASP 6.6.1 for the supercells and the alignment of the band edges, and our DFT code for the host's permittivities, gap in HSE06 and competing phases, with our own scripts for the search, the relaxations and the size correction", "known_error": "As it's run here, against 45 measured levels of 3d metals on a site (19 in Si or Ge), this method was 0.21 eV off on average, or 17% of the gap (101% at worst), and mostly too high, where guessing mid-gap is 24% off. Any that it didn't find in the gap (8) count as at its edge. That missed our pass mark, since it often mistook the change from one guest to another. As it's run here, 30 levels of 3d metals were 0.19 eV from measured ones on average, or 22% of their mean depth, and mostly too high. Any that it didn't find in the gap (1) count as at its edge. The tests of the method as it's run here weren't blind: the calculation, and our rules for which values count, were refined after results on those cases had been seen, though nothing was fitted to them. With earlier builds and no larger supercell, a blind test passed our mark on 28 levels of Ti to Cu, nearly all in tetrahedral semiconductors, whose depths were 0.18 eV from measured ones on average (21% of the mean depth), though both in gaps of over 3.5 eV were 0.8 eV too high. Formation energies were checked only for 8 interstitial 3d metals in Si, and were 0.43 eV (16%) from measured ones on average, and mostly too low.", "formation_energies": "They are VASP's, all raised by 0.01 eV, which is our DFT code's difference from it on single points at a charge of 0, each with its own elements. That is because VASP's PAW files here are lighter."}, "values": {"host_band_gap_in_HSE06_eV": 2.64, "stable_charges": [2, 1, 0, -1], "transition_levels": [{"charges": "+2/+1", "above_valence_band_eV": 0.1, "below_conduction_band_eV": 2.53}, {"charges": "+1/0", "above_valence_band_eV": 0.92, "below_conduction_band_eV": 1.72}, {"charges": "0/-1", "above_valence_band_eV": 2.21, "below_conduction_band_eV": 0.43}], "formation_energy_with_fermi_level_at_valence_band_top_eV": {"+2": -0.2, "+1": -0.09, "0": 0.82, "-1": 3.03}, "formation_energy_with_fermi_level_in_mid_gap_eV": 0.82, "growth_for_these_energies": {"favours_the_defect": "most", "chemical_potentials_from_elements_at_0_K_eV": {"Cr": 0.0, "Zn": -0.23}, "in_equilibrium_with": ["the phases into which the crystal would decompose, in its place", "elemental Cr", "solid ZnSe from the Materials Project", "solid ZnCr₂Se₄ from the Materials Project"]}, "unpaired_electrons": {"+2": 2, "+1": 3, "0": 4, "-1": 5}, "capture_of_a_carrier": {"charge_before": 1, "captures": "electron", "zero_phonon_line_eV": 1.72, "relaxation_energy_eV": 0.34, "mean_phonon_energy_meV": 24, "huang_rhys_factor": 13.9, "classical_barrier_to_nonradiative_capture_eV": 1.43, "emission_peak_if_radiative_eV": 1.39, "emission_width_at_300_K_eV": 0.32}}, "bader_charges": {"method": "Bader's partition of r²SCAN's density in our DFT code, on VASP's structures and spins, in units of e. They are usually much smaller than formal charges.", "by_the_cell's_charge": {"+2": {"guest": 1.29, "atom_that_it_replaces": 0.84, "nearest_neighbours": [{"element": "Se", "count": 4, "mean_charge": -0.93, "in_the_perfect_crystal": -1.04}]}, "+1": {"guest": 1.26, "atom_that_it_replaces": 0.84, "nearest_neighbours": [{"element": "Se", "count": 4, "mean_charge": -1.03, "in_the_perfect_crystal": -1.04}]}, "0": {"guest": 1.12, "atom_that_it_replaces": 0.84, "nearest_neighbours": [{"element": "Se", "count": 4, "mean_charge": -1.11, "in_the_perfect_crystal": -1.04}]}, "−1": {"guest": 0.8, "atom_that_it_replaces": 0.84, "nearest_neighbours": [{"element": "Se", "count": 4, "mean_charge": -1.15, "in_the_perfect_crystal": -1.04}]}}}, "second_code": {"method": "Our DFT code repeated the stable states in r²SCAN as single points on VASP's structures and spins, with its own PAW files and its own energies of the elements. It then searched each for a lower electronic state, with the spin free and the atoms held. The structures, the band edges, any change in a larger supercell and any hydrogen-like estimate are taken from the first calculation, so those aren't checked.", "levels_above_valence_band": {"(+2/+1)": {"VASP_eV": 0.1, "dft_eV": 0.12, "difference_as_percent_of_the_gap": 0.6}, "(+1/0)": {"VASP_eV": 0.92, "dft_eV": 0.94, "difference_as_percent_of_the_gap": 1.0}, "(0/−1)": {"VASP_eV": 2.21, "dft_eV": 2.25, "difference_as_percent_of_the_gap": 1.6}}, "formation_energy_from_the_elements_in_mid_gap": {"VASP_eV": 1.04, "dft_eV": 1.05, "difference_as_percent": 0.6}, "search_by_charge": {"+2": "It found no state more than 0.05 eV lower.", "+1": "It found no state more than 0.05 eV lower.", "0": "It found no state more than 0.05 eV lower.", "−1": "It found no state more than 0.05 eV lower."}}}, "HSE06": {"method": {"name": "HSE06 supercell at one k-point, with the atoms relaxed from where r²SCAN left them after a search in PBEsol, and corrected for its size, with r²SCAN's changes of energy in a larger supercell of 96 atoms", "program": "Our DFT code, after the semilocal runs in VASP 6.6.1, with our own scripts for the search, the relaxations and the size correction", "known_error": "As it's run here, against 45 measured levels of 3d metals on a site (19 in Si or Ge), this method was 0.18 eV off on average, or 16% of the gap (101% at worst), where guessing mid-gap is 24% off. Any that it didn't find in the gap (7) count as at its edge. That missed our pass mark, since it often mistook the change from one guest to another. As it's run here, 30 levels of 3d metals were 0.18 eV from measured ones on average, or 21% of their mean depth. Any that it didn't find in the gap (5) count as at its edge. The tests of the method as it's run here weren't blind: the calculation, and our rules for which values count, were refined after results on those cases had been seen, though nothing was fitted to them."}, "values": {"host_band_gap_eV": 2.64, "stable_charges": [1, 0, -1], "transition_levels": [{"charges": "+1/0", "above_valence_band_eV": 0.59, "below_conduction_band_eV": 2.05}, {"charges": "0/-1", "above_valence_band_eV": 2.33, "below_conduction_band_eV": 0.31}], "capture_of_a_carrier": {"charge_before": 1, "captures": "electron", "zero_phonon_line_eV": 2.05, "relaxation_energy_eV": 0.42, "mean_phonon_energy_meV": 25, "huang_rhys_factor": 16.5, "classical_barrier_to_nonradiative_capture_eV": 1.58, "emission_peak_if_radiative_eV": 1.63, "emission_width_at_300_K_eV": 0.36}}}, "DD-RSH-CAM": {"method": {"name": "DD-RSH-CAM supercell at one k-point, with the atoms relaxed from where r²SCAN left them after a search in PBEsol, and corrected for its size, with r²SCAN's changes of energy in a larger supercell of 96 atoms", "program": "Our DFT code, after the semilocal runs in VASP 6.6.1, with our own scripts for the search, the relaxations and the size correction", "known_error": "As it's run here, against 42 measured levels of 3d metals on a site (19 in Si or Ge), this method was 0.23 eV off on average, or 19% of the gap (89% at worst), where guessing mid-gap is 24% off. Any that it didn't find in the gap (7) count as at its edge. That missed our pass mark, since it often mistook the change from one guest to another. It gave no value for 3 more. As it's run here, 27 levels of 3d metals were 0.44 eV from measured ones on average, or 51% of their mean depth. We count that as a miss. Any that it didn't find in the gap (7) count as at its edge. It gave no value for 3 more, which may be the harder ones. The tests of the method as it's run here weren't blind: the calculation, and our rules for which values count, were refined after results on those cases had been seen, though nothing was fitted to them."}, "values": {"host_band_gap_eV": 3.37, "stable_charges": [1, 0, -1], "transition_levels": [{"charges": "+1/0", "above_valence_band_eV": 0.51, "below_conduction_band_eV": 2.86}, {"charges": "0/-1", "above_valence_band_eV": 3.05, "below_conduction_band_eV": 0.32}], "capture_of_a_carrier": {"charge_before": 1, "captures": "electron", "zero_phonon_line_eV": 2.86, "relaxation_energy_eV": 0.49, "mean_phonon_energy_meV": 26, "huang_rhys_factor": 18.7, "classical_barrier_to_nonradiative_capture_eV": 2.89, "emission_peak_if_radiative_eV": 2.37, "emission_width_at_300_K_eV": 0.39}}}}, "agreement": "The functionals r²SCAN, HSE06 and DD-RSH-CAM agree that this defect can turn positive (a donor level) or negative (an acceptor level), but not on its charges: in r²SCAN it is stable at a charge of +2, +1, 0 and −1; in HSE06 and DD-RSH-CAM at +1, 0 and −1. A level counts here however deep it is, and needn't dope the crystal. Of the levels that can be compared, (+1/0) differs most: r²SCAN, HSE06 and DD-RSH-CAM put it 35%, 22% and 15% of the way up their gaps, and differ by 20% of the gap. These results aren't independent: the hybrids start from r²SCAN's structures and spins, or from each other's, and try no other charge, and r²SCAN takes HSE06's band edges.", "formation_energy_from_the_elements_in_mid_gap": {"about": "The guest comes from its element at 0 K, and any atom that it replaces returns to its own, so no compound limits their chemical potentials. The Fermi level is in the middle of HSE06's gap, and each method has its own lowest charge there. The elements have r²SCAN's structures and magnetic orders in each method, but for weak moments and moves worth under 0.05 eV, and any change that r²SCAN found in a larger supercell is added in each. Unless it's noted otherwise, the r²SCAN and rev-vdW-DF2 values are VASP's, shifted by our DFT code's difference from it on single points in r²SCAN. The HSE06 value comes from the same code and supercells as its levels, with no dispersion forces. The rev-vdW-DF2 value comes from single points in VASP on r²SCAN's structures and spins, at each charge within 0.5 eV of the lowest in r²SCAN. HSE06's and rev-vdW-DF2's formation energies haven't been checked against measurements. HSE06's value rests on elemental Cr, and a hybrid is poorly suited to a magnetic metal.", "r²SCAN": {"program": "VASP, shifted towards our DFT code", "charge": 0, "energy_eV": 1.05}, "HSE06": {"program": "our DFT code", "charge": 0, "energy_eV": 0.65, "by_charge_with_fermi_level_at_valence_band_top_eV": {"+1": 0.06, "0": 0.65, "−1": 2.98}}, "rev-vdW-DF2": {"program": "VASP, shifted towards our DFT code", "charge": 0, "energy_eV": 1.61}, "agreement": {"on_the_sign": "they agree", "spread_eV": 0.96, "spread_as_percent_of_the_mean_size": 87}}, "explaining_quantities": {"about": "These are for the first supercell, and the charges that came out stable, except those whose energy is only an estimate. Each functional relaxes from the last one's structure, and stops once it's predicted to gain under 8 meV more (16 in r²SCAN, after its first step), so distances may be a few hundredths of an Å off its own minimum, or still the last one's. One k-point can split bonds that should be equal, by as much as 6% for a soft centre in a narrow gap, and so a splitting of that size doesn't show a real distortion. A guest's move off its site may be false too. Orbitals are Kohn–Sham ones at the supercell's one k-point, which misses the band edges, and count from that functional's own valence-band top with no correction for the cell's charge, so they aren't transition levels. The nearest atoms needn't all be bonded.", "host_band_edges_on_r²SCAN's_structure_with_the_mean_potentials_aligned": {"r²SCAN": {"valence_band_top_eV": 0.0, "conduction_band_bottom_eV": 2.12}, "HSE06": {"valence_band_top_eV": -0.35, "conduction_band_bottom_eV": 2.29}}, "host_static_permittivity_in_r²SCAN_principal_values": [8.8, 8.8, 8.8], "r²SCAN": {"moments_and_shares": "within VASP's atomic spheres", "nearest_atoms_of_the_replaced_atom_Å": {"Se": [2.46, 2.46, 2.47, 2.47]}, "by_charge": {"+2": {"nearest_atoms_Å": {"Se": [2.37, 2.37, 2.38, 2.38]}, "guest_off_its_site_Å": 0.02, "largest_move_of_a_host_atom_Å": 0.13, "the_cell's_moment_μB": 2, "moment_on_the_guest_μB": 2.33, "highest_filled_orbital": {"eV": -0.51, "percent_on_the_guest": 1}, "lowest_empty_orbital": {"eV": 0.3, "percent_on_the_guest": 57}}, "+1": {"nearest_atoms_Å": {"Se": [2.45, 2.45, 2.45, 2.45]}, "guest_off_its_site_Å": 0.07, "largest_move_of_a_host_atom_Å": 0.12, "the_cell's_moment_μB": 3, "moment_on_the_guest_μB": 2.88, "highest_filled_orbital": {"eV": 0.03, "percent_on_the_guest": 48}, "lowest_empty_orbital": {"eV": 0.69, "percent_on_the_guest": 66}}, "0": {"nearest_atoms_Å": {"Se": [2.52, 2.52, 2.53, 2.53]}, "guest_off_its_site_Å": 0.01, "largest_move_of_a_host_atom_Å": 0.11, "the_cell's_moment_μB": 4, "moment_on_the_guest_μB": 3.37, "highest_filled_orbital": {"eV": 0.75, "percent_on_the_guest": 71}, "lowest_empty_orbital": {"eV": 1.41, "percent_on_the_guest": 76}}, "-1": {"nearest_atoms_Å": {"Se": [2.56, 2.57, 2.57, 2.57]}, "guest_off_its_site_Å": 0.02, "largest_move_of_a_host_atom_Å": 0.12, "the_cell's_moment_μB": 5, "moment_on_the_guest_μB": 3.75, "highest_filled_orbital": {"eV": 2.1, "percent_on_the_guest": 84}, "lowest_empty_orbital": {"eV": 3.66, "percent_on_the_guest": 1}}}}, "HSE06": {"moments_and_shares": "Hirshfeld's and Voronoi's, in our DFT code", "nearest_atoms_of_the_replaced_atom_Å": {"Se": [2.46, 2.46, 2.47, 2.47]}, "by_charge": {"+1": {"nearest_atoms_Å": {"Se": [2.43, 2.43, 2.43, 2.44]}, "guest_off_its_site_Å": 0.08, "largest_move_of_a_host_atom_Å": 0.12, "the_cell's_moment_μB": 3, "moment_on_the_guest_μB": 3.11, "highest_filled_orbital": {"eV": -0.28, "percent_on_the_guest": 18}, "lowest_empty_orbital": {"eV": 1.36, "percent_on_the_guest": 56}}, "0": {"nearest_atoms_Å": {"Se": [2.52, 2.52, 2.52, 2.53]}, "guest_off_its_site_Å": 0.0, "largest_move_of_a_host_atom_Å": 0.11, "the_cell's_moment_μB": 4, "moment_on_the_guest_μB": 3.71, "highest_filled_orbital": {"eV": 0.23, "percent_on_the_guest": 41}, "lowest_empty_orbital": {"eV": 2.5, "percent_on_the_guest": 69}}, "-1": {"nearest_atoms_Å": {"Se": [2.57, 2.57, 2.57, 2.57]}, "guest_off_its_site_Å": 0.02, "largest_move_of_a_host_atom_Å": 0.11, "the_cell's_moment_μB": 5, "moment_on_the_guest_μB": 4.35, "highest_filled_orbital": {"eV": 1.86, "percent_on_the_guest": 70}, "lowest_empty_orbital": {"eV": 4.24, "percent_on_the_guest": 1}}}}, "DD-RSH-CAM": {"moments_and_shares": "Hirshfeld's and Voronoi's, in our DFT code", "nearest_atoms_of_the_replaced_atom_Å": {"Se": [2.47, 2.47, 2.47, 2.47]}, "by_charge": {"+1": {"nearest_atoms_Å": {"Se": [2.44, 2.44, 2.44, 2.44]}, "guest_off_its_site_Å": 0.11, "largest_move_of_a_host_atom_Å": 0.13, "the_cell's_moment_μB": 3, "moment_on_the_guest_μB": 3.15, "highest_filled_orbital": {"eV": -0.47, "percent_on_the_guest": 4}, "lowest_empty_orbital": {"eV": 2.13, "percent_on_the_guest": 59}}, "0": {"nearest_atoms_Å": {"Se": [2.55, 2.55, 2.55, 2.55]}, "guest_off_its_site_Å": 0.01, "largest_move_of_a_host_atom_Å": 0.11, "the_cell's_moment_μB": 4, "moment_on_the_guest_μB": 3.77, "highest_filled_orbital": {"eV": -0.15, "percent_on_the_guest": 17}, "lowest_empty_orbital": {"eV": 3.91, "percent_on_the_guest": 66}}, "-1": {"nearest_atoms_Å": {"Se": [2.58, 2.58, 2.58, 2.58]}, "guest_off_its_site_Å": 0.02, "largest_move_of_a_host_atom_Å": 0.12, "the_cell's_moment_μB": 5, "moment_on_the_guest_μB": 4.46, "highest_filled_orbital": {"eV": 1.65, "percent_on_the_guest": 67}, "lowest_empty_orbital": {"eV": 4.97, "percent_on_the_guest": 0}}}}}, "structure": {"host": {"relaxed_in": "r²SCAN", "relaxed_by": "our DFT code", "cell": {"a": 5.738}, "sites": [["Mg", "1a", 0, 0, 0], ["Zn", "3c", 0, 0.5, 0.5], ["Se", "4e", 0.2562, 0.2562, 0.2562]], "starting_structure": "an ordered model of a disordered alloy, made by putting other elements into a structure from the Materials Project or the Crystallography Open Database and relaxing it with the learned potential PET-OMat"}, "defect_in_r²SCAN": {"supercell_vectors_Å": [[-5.738, -5.738, 5.738], [-5.738, 5.738, 5.738], [-5.738, 0.0, -11.475]], "the_16_nearest_atoms_from_the_guest_by_charge_Å": {"+2": [["Se", 1.44, 1.33, 1.33], ["Se", -1.43, 1.32, -1.34], ["Se", 1.44, -1.33, -1.34], ["Se", -1.44, -1.34, 1.33], ["Mg", 0.05, -2.88, 2.86], ["Mg", -0.04, -2.88, -2.87], ["Mg", -0.02, 2.86, 2.89], ["Mg", 0.03, 2.86, -2.9], ["Zn", -2.9, -2.92, -0.11], ["Zn", -2.92, 2.9, 0.07], ["Zn", 2.91, -2.92, 0.1], ["Zn", 2.94, 2.91, -0.08], ["Zn", -2.92, 0.07, 2.92], ["Zn", 2.93, -0.1, 2.92], ["Zn", 2.93, 0.08, -2.93], ["Zn", -2.92, -0.1, -2.94]], "+1": [["Se", -1.5, 1.43, -1.31], ["Se", 1.57, -1.28, -1.38], ["Se", 1.49, 1.42, 1.34], ["Se", -1.56, -1.26, 1.41], ["Mg", -0.02, -2.75, -2.81], ["Mg", 0.03, -2.75, 2.84], ["Mg", -0.01, 2.91, -2.83], ["Zn", -2.92, -2.82, -0.03], ["Mg", 0.01, 2.91, 2.86], ["Zn", 2.94, -2.84, 0.06], ["Zn", -2.92, 0.02, -2.87], ["Zn", 2.92, 0.02, 2.89], ["Zn", 2.95, 0.12, -2.91], ["Zn", 2.92, 2.96, -0.04], ["Zn", -2.93, 2.97, 0.07], ["Zn", -2.96, 0.13, 2.94]], "0": [["Se", -1.55, -1.34, 1.46], ["Se", 1.55, -1.34, -1.47], ["Se", -1.54, 1.37, -1.46], ["Se", 1.55, 1.37, 1.46], ["Mg", 0.0, -2.82, 2.86], ["Mg", 0.0, -2.82, -2.86], ["Mg", 0.02, 2.85, 2.86], ["Mg", -0.02, 2.85, -2.86], ["Zn", -2.89, -2.82, 0.01], ["Zn", 2.9, -2.82, -0.01], ["Zn", -2.88, 2.85, 0.0], ["Zn", 2.89, 2.84, 0.0], ["Zn", -2.93, -0.01, -2.93], ["Zn", 2.93, 0.0, 2.93], ["Zn", -2.95, 0.02, 2.93], ["Zn", 2.96, 0.02, -2.94]], "-1": [["Se", -1.56, 1.43, -1.45], ["Se", 1.56, 1.43, 1.45], ["Se", 1.54, -1.46, -1.44], ["Se", -1.55, -1.47, 1.44], ["Mg", -0.02, 2.83, -2.84], ["Mg", 0.02, 2.84, 2.85], ["Mg", 0.01, -2.87, -2.84], ["Mg", -0.01, -2.87, 2.84], ["Zn", 2.89, 2.85, 0.02], ["Zn", -2.89, 2.85, -0.01], ["Zn", 2.9, -0.05, -2.86], ["Zn", -2.9, -0.05, 2.86], ["Zn", 2.9, 0.0, 2.87], ["Zn", -2.9, 0.0, -2.86], ["Zn", 2.89, -2.91, -0.04], ["Zn", -2.89, -2.91, 0.04]]}}}, "notes": {"on all the methods": ["Charges from +4 to −2 were calculated, in a supercell of 48 atoms whose images lie 9.9 Å apart. There, at one mean-value k-point, away from Γ, VASP relaxed 48 defect structures with PBEsol, and then, with r²SCAN, the best at each charge that the defect held. A relaxation stops, often at its first step in the second functional, once it is predicted to gain under 4 meV more in the first or 8 meV in the second (16 after its first step), and that gain is counted. One that runs out of steps may have up to 50 meV left. The size correction (after Kumagai and Oba) uses a static permittivity of 8.8. Of the structures in PBEsol, 16 began from random distortions, at charges of +2, +1, 0 and −1. Where PBEsol left other forms near the best there, the lowest few were relaxed in r²SCAN too. That stage found no clearly lower state that is counted.", "Only the nearest neighbours are listed, so longer bonds may be left out.", "Every value leaves out spin–orbit coupling, which in r²SCAN narrows the host's gap by 0.12 eV (6%).", "The host was relaxed with its symmetry kept. On a coarser k-mesh that both codes took, VASP's gap with the supercell's PAW files differs from our DFT code's in HSE06 by −0.017 eV (−0.7%), and in DD-RSH-CAM by −0.040 eV (−1.2%).", "DD-RSH-CAM's share of exact exchange comes from the electronic permittivity in r²SCAN, and wasn't made self-consistent. Fitted to the screening in the random-phase approximation on r²SCAN's bands, its inverse range is 1.21 Å⁻¹.", "The search can still miss a lower structure. In 91 settled defects of a random sample, twelve further random starting structures at each charge that they held lowered the least energy at some Fermi level by over 0.1 eV in 11, in r²SCAN's first supercell. The median of those falls was 0.4 eV (17% of the gap), and the largest 1.9 eV. Counting unstable charges too, 27 of 424 states fell by over 0.1 eV. This record's values include no such further random structures.", "To scale any error here, 0.1 eV is 3.8% of this crystal's gap in HSE06. The tests and other runs of ours that the methods' notes cite mostly used earlier builds of the programs."], "on r²SCAN": ["Aligned by the mean electrostatic potential, HSE06's valence-band top lies 0.35 eV below r²SCAN's, and its conduction-band bottom 0.17 eV above r²SCAN's, whose gap is 2.12 eV with the supercell's settings. Unless it is said below, a deep level stays put while those edges move, so its depth changes by that edge's shift.", "With r²SCAN, VASP also relaxed the states that are stable or nearly so in a larger supercell, of 96 atoms whose images lie 14.1 Å apart, and corrected them likewise. That changed their energies by −0.15 eV at +2, −0.07 eV at +1, −0.02 eV at 0 and −0.05 eV at −1. The results include those changes, while the structures and the relaxation that follows a capture are the first cell's. Any other charge takes the change of the nearest one that was repeated. Counting from the valence-band top, the first cell alone gave (+2/+1) at 0.03 eV; (+1/0) at 0.87 eV; (0/−1) at 2.23 eV.", "At a charge of +2, with two unpaired electrons and 83% of the atoms' spin on one Cr, it has 4 Se at 2.37 Å, where Zn had 4 Se at 2.46 Å. At a charge of +1, with three unpaired electrons and 90% of the atoms' spin on one Cr, it has 4 Se at 2.45 Å, where Zn had 4 Se at 2.46 Å. At a charge of 0, with four unpaired electrons and 95% of the atoms' spin on one Cr, it has 4 Se at 2.52 Å, where Zn had 4 Se at 2.46 Å. At a charge of −1, with five unpaired electrons and 95% of the atoms' spin on one Cr, it has 4 Se at 2.57 Å, where Zn had 4 Se at 2.46 Å.", "These energies put the crystal 14 meV per atom above its competing phases of other formulas, which is within the functional's error, so it is taken as level with them, which narrows the chemical potentials' range or fixes them.", "At a charge of +1 the defect can capture an electron from the conduction-band bottom, which frees 1.72 eV. The atoms then move, by 3.1 amu^½ Å in mass-weighted distance, and give 0.34 eV to phonons, so the emission peaks at 1.39 eV. Of that relaxation, 0.10 eV is the correction for the cell's size, mostly for the ions' polarisation beyond it. The motion and its forces are only those within the cell. By the forces that set off that motion, the phonons' mean energy is 24 meV, and so the Huang–Rhys factor is 14. That makes the band 0.21 eV wide at half its height in the cold, and 0.32 eV at 300 K. The two states' parabolas cross 1.4 eV up, which is the classical barrier to capture without light. Any error in HSE06's gap passes into these energies. Stiff modes rule the phonons' mean energy, so the Huang–Rhys factor is a lower bound. This isn't the light of a transition within Cr's own d or f shells, which wasn't calculated. In our tests of an earlier version of this method in GaN, emission peaks were 0.15 to 0.9 eV too low, or 4 to 26% of its gap.", "Where Cr has a partly filled d or f shell, its levels are less sure, since r²SCAN misplaces such a shell. That near the valence-band top, and at so high a charge, (+2/+1) may not lie in the gap at all, given the error of the correction for the cell's size.", "No formation energy is given at a charge of +4, where the spin that lay lowest in PBEsol had some of its charge in a band, so that the one that was kept may be an excited state.", "With the Fermi level less than 0.10 eV above the valence-band top its energy is below zero, so it would form until it had pushed the Fermi level back.", "The level (+2/+1) lies inside r²SCAN's own valence band, and would leave the gap if it moved with that edge to HSE06's. HSE06 often makes so wide a gap too narrow, by a few tenths of an eV or, in the widest, by over 2 eV, so levels may lie further from one edge or both than is given, and one just inside the true gap may be missed. The edges' error also passes into the formation energies of charged states, and of those with a shallow or localised carrier.", "The chemical potentials rest on energies at 0 K in r²SCAN, by our DFT code, of the elements, the host and any competing phases, each relaxed within its symmetry and searched for lower magnetic states in small cells. Those phases were picked from lists of known and predicted crystals by earlier calculations and learned potentials' estimates, so one may have been missed. Unmeasured cells that seem to be only the host with a little of the guest weren't counted."], "on HSE06": ["Our DFT code then relaxed the perfect cell and six of the defect's structures in HSE06, on the same lattice. The perfect cell's atoms hardly moved. The valence-band top and the gap of 2.64 eV are HSE06's by our DFT code for the crystal's own cell, whose atoms were relaxed likewise, but on a k-mesh and with its symmetry kept. That hardly changed the gap.", "At each structure's end our DFT code searched for a lower electronic state, with the net spin free. The atoms were held in that search, so it can miss a state that is lower only once they have moved. At a charge of +4 it found a state 0.10 eV lower, with a net moment of 0.0 μB, which isn't counted, since a carrier is in a band or a wide orbital there, which gains too much by exchange with itself in so small a cell.", "With r²SCAN, VASP also relaxed the states that are stable or nearly so in a larger supercell, of 96 atoms whose images lie 14.1 Å apart, and corrected them likewise. That changed their energies by −0.15 eV at +2, −0.07 eV at +1, −0.02 eV at 0 and −0.05 eV at −1. HSE06 wasn't run in that cell, and its energies at those charges are given the same changes. Any other charge takes the change of the nearest one that was repeated.", "As the Fermi level rises through the gap, the defect's charge goes from +1 to 0, then −1. (+1/0) lies 0.59 eV above the valence-band top and 2.05 eV below the conduction-band bottom. (0/−1) lies 2.33 eV above the valence-band top and 0.31 eV below the conduction-band bottom.", "Counting from the valence-band top, the study from r²SCAN's energies, in the same gap, has (+2/+1) at 0.11 eV; (+1/0) at 0.92 eV; (0/−1) at 2.21 eV.", "At a charge of +1, with three unpaired electrons and 94% of the atoms' spin on one Cr, it has 4 Se at 2.43 Å, where Zn had 4 Se at 2.46 Å. At a charge of 0, with four unpaired electrons and 93% of the atoms' spin on one Cr, it has 4 Se at 2.52 Å, where Zn had 4 Se at 2.46 Å. At a charge of −1, with five unpaired electrons and 87% of the atoms' spin on one Cr, it has 4 Se at 2.57 Å, where Zn had 4 Se at 2.46 Å.", "The defect's own relaxation in HSE06 gained 0.08 eV at +4, 0.01 eV at +2, 0.01 eV at +1, 0.01 eV at 0 and 0.00 eV at −1.", "At a charge of +1 the defect can capture an electron from the conduction-band bottom, which frees 2.05 eV. The atoms then move, by 3.3 amu^½ Å in mass-weighted distance, and give 0.42 eV to phonons, so the emission peaks at 1.63 eV. Of that relaxation, 0.11 eV is the correction for the cell's size, mostly for the ions' polarisation beyond it. The motion and its forces are only those within the cell. By the forces that set off that motion, the phonons' mean energy is 25 meV, and so the Huang–Rhys factor is 17. That makes the band 0.24 eV wide at half its height in the cold, and 0.36 eV at 300 K. The two states' parabolas cross 1.6 eV up, which is the classical barrier to capture without light. Any error in HSE06's gap passes into these energies. Stiff modes rule the phonons' mean energy, so the Huang–Rhys factor is a lower bound. This isn't the light of a transition within Cr's own d or f shells, which wasn't calculated. This hybrid's light, as it's calculated here, wasn't checked against measurement.", "Where Cr has a partly filled d or f shell, its levels are less sure, since its starting structures and spins come from semilocal functionals, and a hybrid too can misplace such a shell.", "HSE06 often makes so wide a gap too narrow, by a few tenths of an eV or, in the widest, by over 2 eV, so levels may lie further from one edge or both than is given, and one just inside the true gap may be missed."], "on DD-RSH-CAM": ["Our DFT code then relaxed the perfect cell and six of the defect's structures in DD-RSH-CAM, on the same lattice. The perfect cell's atoms moved by up to 0.02 Å, which gained 0.03 eV, and the defect's structures were given the same moves beforehand. The valence-band top and the gap of 3.37 eV are DD-RSH-CAM's by our DFT code for the crystal's own cell, whose atoms were relaxed likewise, but on a k-mesh and with its symmetry kept. That widened the gap by 0.01 eV. DD-RSH-CAM's share of exact exchange falls from 100% at short range to 17% at long range, which is the inverse of the crystal's electronic permittivity, and is half way between at 0.4 Å.", "At each structure's end our DFT code searched for a lower electronic state, with the net spin free. The atoms were held in that search, so it can miss a state that is lower only once they have moved. At a charge of +4 it found a state 1.06 eV lower, with a net moment of 0.0 μB, which isn't counted, since a carrier is in a band or a wide orbital there, which gains too much by exchange with itself in so small a cell.", "With r²SCAN, VASP also relaxed the states that are stable or nearly so in a larger supercell, of 96 atoms whose images lie 14.1 Å apart, and corrected them likewise. That changed their energies by −0.15 eV at +2, −0.07 eV at +1, −0.02 eV at 0 and −0.05 eV at −1. DD-RSH-CAM wasn't run in that cell, and its energies at those charges are given the same changes. Any other charge takes the change of the nearest one that was repeated.", "As the Fermi level rises through the gap, the defect's charge goes from +1 to 0, then −1. (+1/0) lies 0.51 eV above the valence-band top and 2.86 eV below the conduction-band bottom. (0/−1) lies 3.05 eV above the valence-band top and 0.32 eV below the conduction-band bottom.", "Counting from the valence-band top, the study from r²SCAN's energies, in HSE06's gap of 2.6 eV, has (+2/+1) at 0.11 eV; (+1/0) at 0.92 eV; (0/−1) at 2.21 eV. That puts (+2/+1) 2.53 eV, (+1/0) 1.72 eV and (0/−1) 0.43 eV below HSE06's conduction-band bottom.", "At a charge of +1, with three unpaired electrons and 93% of the atoms' spin on one Cr, it has 4 Se at 2.44 Å, where Zn had 4 Se at 2.47 Å. At a charge of 0, with four unpaired electrons and 94% of the atoms' spin on one Cr, it has 4 Se at 2.55 Å, where Zn had 4 Se at 2.47 Å. At a charge of −1, with five unpaired electrons and 89% of the atoms' spin on one Cr, it has 4 Se at 2.58 Å, where Zn had 4 Se at 2.47 Å.", "The defect's own relaxation in DD-RSH-CAM gained 0.16 eV at +4, 0.01 eV at +2, 0.02 eV at +1, 0.01 eV at 0 and 0.00 eV at −1.", "At a charge of +1 the defect can capture an electron from the conduction-band bottom, which frees 2.86 eV. The atoms then move, by 3.5 amu^½ Å in mass-weighted distance, and give 0.49 eV to phonons, so the emission peaks at 2.37 eV. Of that relaxation, 0.11 eV is the correction for the cell's size, mostly for the ions' polarisation beyond it. The motion and its forces are only those within the cell. By the forces that set off that motion, the phonons' mean energy is 26 meV, and so the Huang–Rhys factor is 19. That makes the band 0.27 eV wide at half its height in the cold, and 0.39 eV at 300 K. The two states' parabolas cross 2.9 eV up, which is the classical barrier to capture without light. Any error in DD-RSH-CAM's gap passes into these energies. Stiff modes rule the phonons' mean energy, so the Huang–Rhys factor is a lower bound. This isn't the light of a transition within Cr's own d or f shells, which wasn't calculated. This hybrid's light, as it's calculated here, wasn't checked against measurement.", "Where Cr has a partly filled d or f shell, its levels are less sure, since its starting structures and spins come from semilocal functionals, and a hybrid too can misplace such a shell."]}, "run_times": ["HSE06 single point, with a search for lower states, in our DFT code, 2 runs (48 atoms): 208 to 1,815 s each on 8 vCPUs (AMD EPYC, Intel Xeon).", "HSE06 relaxation, with a search for lower states, in our DFT code, 7 runs (48 atoms): 92 to 2,167 s each on 8 vCPUs (AMD EPYC, Intel Xeon).", "HSE06 band edges of the host in our DFT code, 2 runs (8 atoms): 11 s each on 16 vCPUs (AMD EPYC).", "HSE06 relaxation of the host's own cell in our DFT code (8 atoms): 14 s on 8 vCPUs (AMD EPYC).", "DD-RSH-CAM single point, with a search for lower states, in our DFT code, 2 runs (48 atoms): 664 to 750 s each on 8 vCPUs (AMD EPYC, Intel Xeon).", "DD-RSH-CAM relaxation, with a search for lower states, in our DFT code, 7 runs (48 atoms): 188 to 3,060 s each on 8 vCPUs (AMD EPYC, Intel Xeon).", "DD-RSH-CAM band edges of the host in our DFT code, 2 runs (8 atoms): 29 to 48 s each on 16 vCPUs (Intel Xeon).", "DD-RSH-CAM relaxation of the host's own cell in our DFT code (8 atoms): 32 s on 8 vCPUs (Intel Xeon).", "HSE06 single point of a reference in our DFT code, 2 runs (2 atoms): 23 to 29 s each on 8 vCPUs (AMD EPYC).", "r²SCAN single point, with a search for lower states, in our DFT code, 5 runs (48 atoms): 59 to 163 s each on 8 vCPUs (AMD EPYC, Intel Xeon).", "r²SCAN single point of a reference in our DFT code, 2 runs (2 atoms): 4 to 8 s each on 8 vCPUs (AMD EPYC)."]}